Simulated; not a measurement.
{"formula": "CsBF4", "space_group": "Pnma", "property": "point defect", "of": {"defect": "Al on B's site"}, "method": {"name": "r²SCAN supercell at one k-point, searched from several starting structures in PBEsol, corrected for its size, and set against HSE06's band edges", "program": "VASP 6.6.1, with our DFT code for the band edges and the permittivity, and pydefect 0.10.1 for the correction"}, "notes": ["Charges from +2 to −2 were calculated, in a supercell of 48 atoms whose images lie 9.5 Å apart. There, at one mean-value k-point, away from Γ, VASP relaxed 17 defect structures with PBEsol, and then, with r²SCAN, the best at each charge that the defect held. A relaxation stops, often at its first step in the second functional, once it is predicted to gain under 4 meV more in the first or 8 meV in the second, and that gain is counted. One that runs out of steps may have up to 50 meV left. The size correction (after Kumagai and Oba) uses a static permittivity of 4.2 to 5.4 by axis.", "An electron that might trap itself beside it wasn't sought. Only the nearest neighbours are listed, so longer bonds may be left out.", "The remaining notes are on the crystal's structure and ground state.", "The gap of a halide in r²SCAN is typically 25 to 35% too narrow, by our tests."], "caution": "Some of these results are doubtful; see the notes after them.", "structure": {"cell": {"a": 9.73, "b": 5.702, "c": 7.653}, "sites": [["Cs", "4c", 0.1967, 0.25, 0.1559], ["B", "4c", 0.0406, 0.25, 0.7047], ["F", "4c", 0.1237, 0.25, 0.556], ["F", "4c", 0.4013, 0.25, 0.8405], ["F", "8d", 0.0693, 0.0494, 0.806]], "relaxed_in": "r²SCAN", "starting_structure": "a measured one from the Crystallography Open Database"}, "values": {"stable_charges": null, "transition_levels": null}, "ground_state": {"method": "r²SCAN", "program": "our DFT code", "energy_above_hull_meV_per_atom": 0, "magnetic_order": "none"}, "notes_on_the_results": {"notes": ["The band edges are HSE06's, by our DFT code, 10.0 eV apart. Aligned by the mean electrostatic potential, HSE06's valence-band top lies 1.15 eV below r²SCAN's, and its conduction-band bottom 0.16 eV above r²SCAN's, whose gap is 8.74 eV with the supercell's settings. Unless it is said below, a deep level stays put while those edges move, so its depth changes by that edge's shift.", "The defect's levels aren't settled, since not every starting structure settled in the search for a distortion that traps a hole there.", "What follows is what came out all the same, and none of it is settled. As the Fermi level rises through the gap, the defect's charge goes from 0 to −1. (0/−1) lies 9.53 eV above the valence-band top and 0.51 eV below the conduction-band bottom.", "At a charge of 0, it has 4 F at 1.67 Å, where B had 4 F at 1.40 Å. At a charge of −1, with one unpaired electron and 47% of the atoms' spin on one Al, it has 4 F at 1.76 to 1.80 Å, where B had 4 F at 1.40 Å, and lies 0.4 Å off the site, and one F atom has moved 0.9 Å away from the defect's site.", "Formation energy, not settled: 0.38 eV with the Fermi level in mid-gap (0.38 eV at the valence-band top and −0.12 eV at the conduction-band bottom), under the conditions of growth that favour the defect most, with chemical potentials, counted from the elements at 0 K, of −2.35 eV for Al and 0.00 eV for B, in equilibrium with solid CsAlF₄ from the Materials Project. Where the energy is below zero, the defect would form until it had moved the Fermi level.", "At a charge of −1 the defect can capture a hole from the valence-band top, which frees 9.53 eV. Its luminescence isn't settled, since its levels aren't, so these numbers are only for information. The atoms then move, by 6.5 amu^½ Å in mass-weighted distance, and give 2.65 eV to phonons, so the emission peaks at 6.88 eV. Of that relaxation, 0.66 eV is the correction for the cell's size, mostly for the ions' polarisation beyond it. The motion and its forces are only those within the cell. By the forces that set off that motion, the phonons' mean energy is 42 meV, and so the Huang–Rhys factor is 62. That makes the band 0.79 eV wide at half its height in the cold, and 0.96 eV at 300 K. The two states' parabolas cross 4.5 eV up, which is the classical barrier to capture without light. Any error in HSE06's gap passes into these energies.", "Not every starting structure settled in the search for a distortion that traps a hole at a charge of 0, so a lower state at a charge of +1 may have been missed.", "The remaining notes are on the crystal's structure and ground state.", "Learned potentials relaxed some other structures of this formula and put them higher, and DFT didn't calculate them, so one may still be lower."], "on_the_method": {"known_error": "This sort of defect wasn't checked systematically, but donors' levels deeper than 0.1 eV were 0.4 eV from measured ones on average, and anion vacancies' 0.6 eV; formation energies were 0.5 eV off for Schottky and Frenkel pairs, nearly all in halides, and a like calculation of neutral oxygen vacancies was 0.8 eV off."}}, "run_times": {"this_property": ["Our DFT code, r²SCAN single point (24 atoms, 24 k-points): 24 s on 4 vCPUs (Intel Xeon).", "Our DFT code, HSE06 single point (24 atoms, 18 k-points): 45 s on 16 vCPUs (AMD EPYC).", "Our DFT code, r²SCAN single point with band energies (24 atoms, 54 k-points, bands at 4 k-points): 34 s on 4 vCPUs (Intel Xeon).", "Our DFT code, r²SCAN DFPT Γ-point phonons, permittivity and Born charges with their ground state (24 atoms, 24 k-points, further k-points of its own for the field's response): 32 s on 16 vCPUs (AMD EPYC).", "pydefect, finite-size charge corrections, 21 runs: 2 to 6 s each on 4 vCPUs, summing to 50 s.", "Its runs, timed or not, include those on the perfect crystal, and any on an element, but not those behind its hull of competing phases."]}}